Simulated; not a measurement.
{"formula": "C16H16CoN2O4", "space_group": "P-1", "property": "band gap and magnetic moments under pressure", "method": {"name": "r²SCAN+rVV10, from cells of slightly less and more volume with the shape and atoms relaxed, at 0 K", "program": "dft", "known_error": "In our tests of r²SCAN on nine mostly stiff crystals without moments, the gap's dE/d ln V was on average 1.0 eV from the measured one and its dE/dP 7 meV per GPa, though a soft crystal's error per GPa can be many times that, and those tests say nothing of a magnet's slopes."}, "notes": ["Its molecules, chains or layers are only weakly bound to one another, so the modulus, and any slope per GPa, is rough.", "The remaining notes are on the crystal's structure and ground state.", "Without a U, the gap in r²SCAN+rVV10 of a compound with moments on an open d shell can be several times too narrow.", "r²SCAN+rVV10 can choose the wrong magnetic order, or give one to a crystal that really has none."], "caution": "Some of these results are doubtful; see the notes after them.", "structure": {"cell": {"a": 7.815, "b": 9.339, "c": 10.459, "alpha": 110.61, "beta": 92.48, "gamma": 101.41}, "sites": [["N", "2i", 0.1417, 0.1723, 0.3247], ["N", "2i", 0.159, 0.7922, 0.9628], ["H", "2i", 0.0436, 0.9666, 0.6099], ["H", "2i", 0.0332, 0.3611, -0.0091], ["H", "2i", 0.0583, 0.7597, 0.3891], ["H", "2i", 0.0562, 0.5823, 0.2106], ["H", "2i", 0.2556, 0.2544, 0.7216], ["H", "2i", 0.325, 0.3293, 0.2765], ["H", "2i", 0.3293, 0.5531, 0.4919], ["H", "2i", 0.355, 0.7196, 0.6771], ["H", "2i", 0.3603, 0.9202, 0.8977], ["H", "2i", 0.3341, 0.0079, 0.6498], ["H", "2i", 0.354, 0.5832, 0.2027], ["H", "2i", 0.3673, 0.3883, 0.9738], ["H", "2i", 0.464, 0.123, 0.5702], ["H", "2i", 0.491, 0.5995, 0.3481], ["H", "2i", 0.5048, 0.2582, 0.9563], ["H", "2i", 0.4687, 0.5126, 0.818], ["Co", "2i", 0.1594, 0.9853, 0.1424], ["C", "2i", 0.037, 0.5276, 0.8073], ["C", "2i", 0.0299, 0.2687, 0.5416], ["C", "2i", 0.0369, 0.151, 0.4177], ["C", "2i", 0.0487, 0.6514, 0.931], ["C", "2i", 0.1378, 0.4188, 0.5744], ["C", "2i", 0.144, 0.547, 0.7077], ["C", "2i", 0.2294, 0.1603, 0.9388], ["C", "2i", 0.2433, 0.316, 0.3544], ["C", "2i", 0.2444, 0.4402, 0.4756], ["C", "2i", 0.2618, 0.6926, 0.7434], ["C", "2i", 0.2658, 0.8094, 0.8699], ["C", "2i", 0.3818, 0.2702, 0.9114], ["C", "2i", 0.3887, 0.2601, 0.763], ["C", "2i", 0.397, 0.9181, 0.2695], ["C", "2i", 0.4409, 0.1106, 0.6686], ["C", "2i", 0.4895, 0.5935, 0.242], ["O", "2i", 0.0968, 0.0986, 0.8493], ["O", "2i", 0.243, 0.1455, 0.0539], ["O", "2i", 0.245, 0.8354, 0.2596], ["O", "2i", 0.4193, 0.0271, 0.2216]], "relaxed_in": "r²SCAN+rVV10", "starting_structure": "a measured one from the Crystallography Open Database"}, "values": {"gap_slope_with_pressure_meV_per_GPa": -27.6, "gap_slope_with_log_volume_eV": 0.49, "least_direct_gap_slope_with_log_volume_eV": 0.45, "log_moment_slope_with_log_volume": 0.0, "hydrostatic_bulk_modulus_GPa": 17.6}, "ground_state": {"method": "r²SCAN+rVV10", "program": "dft", "energy_above_hull_meV_per_atom": 158, "band_gap_eV": 1.25, "magnetic_order": "antiferromagnetic"}, "notes_on_the_results": {"notes": ["With 2% less and more volume (steps of 0.02 in ln V), and the shape and atoms relaxed, in the same magnetic order, the pressure changes by +0.38 and −0.32 GPa, which is a bulk modulus of 17.6 GPa. Each 1% of volume changes a by 0.48%, b by 0.32% and c by 0.32%, and the angles too.", "The r²SCAN+rVV10 gap changes by −11 meV when squeezed and by +8 meV when stretched, so dE/d ln V is 0.49 eV and dE/dP is −27.6 meV per GPa.", "The least direct gap changes by −10 meV when squeezed and by +8 meV when stretched, so its dE/d ln V is 0.45 eV and its dE/dP is −25.6 meV per GPa.", "The integral of the spin density's size, which is 0.08 μB per atom, changes by 0.00% when squeezed and by 0.00% when stretched, so d ln m/d ln V is 0.00.", "A slope of under 1 eV in the volume is within the method's error, so even its sign is unsure.", "The remaining notes are on the crystal's structure and ground state.", "Its volume ends 5% smaller than in the measured structure from which it began. The calculation leaves out thermal and zero-point expansion."]}, "run_times": {"this_property": ["r²SCAN+rVV10 relaxation in a fixed cell, 11 runs (156 atoms, 36 k-points, spin-polarised): from 3.7 min (4 steps) to 11 min (11 steps) on 16 vCPUs, summing to 81 min.", "r²SCAN+rVV10 single point with band energies, 3 runs (156 atoms, 36 k-points, bands at 34 k-points, spin-polarised): 2.5 to 3.4 min each on 16 vCPUs (AMD EPYC), summing to 8.8 min.", "Together these used 24 vCPU-hours."]}}